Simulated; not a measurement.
{"fragment": "SiF3I", "formula": "SiF3I", "face": "δ-Ni₂Si(100)", "about": "Part of a network of reactions for the thermal atomic layer deposition of Ni2Si on itself. The slab was cut from the crystal at rev-vdW-DF2's lattice (a = 5.016, b = 3.715, c = 7.040 Å), and is 6.9 Å thick, with its lowest 44% of atoms held and Ni outermost. In rev-vdW-DF2 it had the lowest surface energy, by only 1 to 3%, of 57 endings of 9 low-index faces that aren't polar, each in its smallest cell, at chemical potentials midway between those of the film's equilibria with its two neighbouring solids. In rev-vdW-DF2's tests of this slab with Cl, CO and an adatom, a finer k-mesh than the energies' moved an energy of adsorption by up to 0.007 eV (0.5%), a wider cell (where the site was the same) by 0.009 eV (0.7%), and more held layers by 0.07 eV (5.0%), where the percentages are of those energies' mean size. The film is taken to be this form of the crystal, though it may grow in another, or be amorphous.", "method": "Plane-wave PAW DFT. rev-vdW-DF2 made the structures and vibrations, from starts that learned potentials proposed, and r²SCAN+rVV10, optB88-vdW and RPBE are single points on those structures. optB88-vdW is close kin to rev-vdW-DF2, so their agreement shows little, and RPBE has no dispersion, so it binds large fragments too weakly. A star marks what is adsorbed. Each fragment is alone in its cell on a clean face, where a film that grows is crowded and rough. Energies are electronic, with no zero-point energy unless they say so. The slab is Ni48Si24, with its lowest 32 atoms held, in a cell of 1.05 nm² by 25 Å, with a dipole correction. Its k-mesh is 2×2 shifted for structures and 3×3 for energies, which are extrapolated from a Gaussian smearing of 0.2 eV. Each energy had a search for lower electronic states. rev-vdW-DF2's also tested for a magnet, and the other methods have spin only where it found one. Free molecules and solids were relaxed in rev-vdW-DF2 too, in cells and meshes of their own, and each method has one cutoff for them and the slab. Atoms count as bonded within 1.22 times the sum of their covalent radii plus 0.1 Å, and hollows of different stacking aren't told apart. Wavenumbers are with the slab held still, so by the reduced mass the stretch of a bond to one of its atoms is too low, by up to about half where that atom is much the lighter.", "search": "The learned potential PET-MAD relaxed 112 starts, which were made by bringing the free molecule down onto the face, so a form that lies behind a barrier isn't among them. It then tried 96 changes to the lowest. Another learned potential relaxed 144 more starts. DFT relaxed 5 of the proposed structures.", "known_errors": ["Against 9 binding energies of H, O and small molecules on Ru, Rh and Ir, derived from measurements, the mean absolute error was 0.33 eV (29% of the mean size) in rev-vdW-DF2, 0.49 (43%) in r²SCAN+rVV10, 0.33 (29%) in optB88-vdW and 0.29 (25%) in RPBE. In rev-vdW-DF2, all of them were too strong. RPBE's error is mostly that of NH₃ and two alkanes, which it binds too weakly or not at all. In rev-vdW-DF2, 7 differences between them of over 0.2 eV (0.61 on average) were 25% off, and 100% had the right sign. So rev-vdW-DF2 missed our pass mark (0.2 eV and 25%, with differences under 50% off and 85% right in sign). Trends between faces are barely tested. No measured case had a halogen, a precursor or a large ligand, or was on Mo or a compound.", "A random 75 early fragments were searched again, about three times as hard and from another seed. In rev-vdW-DF2 that found a state over 0.1 eV lower (3% of a mean formation energy) in 6 of them, by at most 0.8 eV. The larger ones among them had had about 50 to 65 starts on PET-MAD, where later ones have 112."], "adsorption_energy_eV": {"reaction": "SiF3I(g) → SiF3I*", "rev-vdW-DF2": -0.79, "r²SCAN+rVV10": -0.96, "optB88-vdW": -0.85, "RPBE": -0.1, "range": "0.86 eV, 127% of their mean size (0.17 eV without RPBE)", "signs": "agree"}, "formation_energy_eV": {"reaction": "3 HF(g) + SiH4(g) + HI(g) → SiF3I* + 4 H2(g)", "rev-vdW-DF2": -5.22, "r²SCAN+rVV10": -5.7, "optB88-vdW": -5.44, "RPBE": -4.08, "range": "1.62 eV, 32% of their mean size (0.48 eV without RPBE)", "signs": "agree"}, "desorption": {"about": "Whole, by detailed balance with an ideal gas, assuming that every collision sticks with no barrier, on 15 sites a nm². It may react sooner. The adsorbate's atoms vibrate harmonically on a rigid slab, with imaginary modes and those under 50 cm⁻¹ raised to that, which understates the entropy of what is loosely bound.", "°C": [200, 300, 400], "rev-vdW-DF2_zero_point_change_on_adsorbing_eV": 0.01, "free_energy_of_adsorption_at_10_Pa_eV": {"rev-vdW-DF2": [0.45, 0.7, 0.94], "r²SCAN+rVV10": [0.28, 0.52, 0.76], "optB88-vdW": [0.4, 0.64, 0.88]}, "log10_rate_constant_per_s": {"rev-vdW-DF2": [8.6, 9.8, 10.7], "r²SCAN+rVV10": [6.7, 8.3, 9.4], "optB88-vdW": [8.0, 9.3, 10.3], "range": [1.9, 1.5, 1.3]}, "unbound_at_this_structure_or_too_weakly_bound_for_a_rate_in": ["RPBE"]}, "in_rev-vdW-DF2": {"bonded": "I to 1 Ni", "bonds_to_the_slab_Å": {"I5–Ni(s)": [2.56]}, "own_bonds_Å": {"F1–Si2": 1.59, "Si2–F3": 1.58, "Si2–F4": 1.58, "Si2–I5": 2.44}, "bader_charge_e": 0.05, "bader_charges_e": {"F1": -0.85, "Si2": 2.98, "F3": -0.84, "F4": -0.83, "I5": -0.39}, "work_function_eV": {"clean": 4.95, "with_it": 4.47}, "d_band_centre_of_the_bonded_atoms_when_clean_eV": -1.34, "largest_move_of_a_slab_atom_Å": 0.07, "wavenumbers_cm-1": "19 23 25 43 54 85 161 163 215 294 304 432 792 928 954", "structure_Å": "F1 0.00 0.00 2.61; Si2 -1.46 0.29 3.16; F3 -2.46 -0.77 2.54; F4 -1.43 0.09 4.73; I5 -2.15 2.56 2.63; Ni(s) -2.11 2.46 0.07"}, "run_times": ["a search for a fragment's poses with the learned potential PET-MAD (77 atoms): 552 s on 16 vCPUs (AMD EPYC).", "relaxations with a learned potential, and not DFT (77 atoms): 10 s on one shared H100.", "rev-vdW-DF2 relaxation of a slab, 6 runs (72 to 77 atoms): 23 to 223 s each on 16 vCPUs (AMD EPYC, Intel Xeon).", "rev-vdW-DF2 single point on a slab, with a search for lower electronic states, 3 runs (72 to 77 atoms): 17 to 980 s each on 16 vCPUs (AMD EPYC, Intel Xeon).", "r²SCAN+rVV10 single point on a slab, with a search for lower electronic states, 2 runs (72 to 77 atoms): 100 to 133 s each on 16 vCPUs (AMD EPYC).", "optB88-vdW single point on a slab, with a search for lower electronic states, 2 runs (72 to 77 atoms): 37 to 45 s each on 16 vCPUs (AMD EPYC).", "RPBE single point on a slab, with a search for lower electronic states, 2 runs (72 to 77 atoms): 30 to 38 s each on 16 vCPUs (AMD EPYC).", "rev-vdW-DF2 force constants of an adsorbate by finite differences in the DFT code (77 atoms): 355 s on 16 vCPUs (AMD EPYC)."]}